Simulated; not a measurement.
{"formula": "BaLa3Cr3TiO12", "space_group": "P2/c", "property": "refractive index and optical absorption", "method": {"name": "r²SCAN+U by independent particles, moved to HSE06's gap, without excitons, local fields, phonons or spin–orbit coupling", "program": "dft", "known_error": "We have no test on magnets, and in our tests on 54 other crystals with direct gaps over 1.2 eV, it missed the refractive index measured below the gap by 3% on average."}, "notes": ["In a magnet one shift for all transitions is crude, and those within an ion's own shell, which colour many such crystals, are missing. r²SCAN+U misplaces the f levels of La, so the transitions from or to them are unreliable.", "The onsets share the error of HSE06's gap. In our tests on 44 magnetic insulators of 3d metals, HSE06 missed the measured gap, mostly an edge of absorption, by 0.7 eV on average, and was usually too wide.", "The remaining notes are on the crystal's structure and ground state.", "In our tests on oxides, the gap in r²SCAN with a U missed measured ones by 0.5 eV on average, and was about as often too wide as too narrow.", "r²SCAN+U can choose the wrong magnetic order, or give one to a crystal that really has none."], "structure": {"cell": {"a": 5.531, "b": 11.028, "c": 7.863, "beta": 90.38}, "sites": [["Ba", "2e", 0, 0.0007, 0.25], ["La", "2e", 0, 0.4986, 0.25], ["La", "2f", 0.5, 0.2514, 0.25], ["La", "2f", 0.5, 0.7445, 0.25], ["Cr", "2b", 0.5, 0.5, 0], ["Cr", "4g", 0.0045, 0.253, 0.4996], ["Ti", "2d", 0.5, 0, 0], ["O", "2e", 0, 0.2492, 0.25], ["O", "2e", 0, 0.7285, 0.25], ["O", "2f", 0.5, 0.0136, 0.25], ["O", "2f", 0.5, 0.5167, 0.25], ["O", "4g", 0.208, 0.3968, 0.0128], ["O", "4g", 0.2397, 0.116, 0.5108], ["O", "4g", 0.2847, 0.1437, 0.9889], ["O", "4g", 0.2957, 0.3553, 0.4856]], "relaxed_in": "r²SCAN+U (U = 1 eV on Cr and 1.4 eV on Ti)", "starting_structure": "a calculated one from the Materials Project"}, "values": {"refractive_index_at_long_wavelengths": 2.23, "electronic_permittivity": 4.98, "refractive_index_at_589_nm": 2.3, "refractive_index_at_589_nm_by_polarisation": {"at 42° from a": 2.28, "at 42° from c": 2.3, "along b": 2.31}, "birefringence_at_long_wavelengths": 0.022, "birefringence_at_589_nm": 0.027, "abbe_number": 24, "onset_of_direct_absorption_at_1_per_μm_eV": 3.51, "onset_above_band_gap_eV": 0.04, "onset_of_direct_absorption_at_10_per_μm_eV": 4.06, "direct_absorption_at_589_nm_per_μm": 0, "efficiency_of_an_ideal_solar_cell_0.5_μm_thick_by_direct_absorption_percent": 1.2}, "ground_state": {"method": "r²SCAN+U", "program": "dft", "energy_above_hull_meV_per_atom": 14, "magnetic_order": "antiferromagnetic"}, "notes_on_the_results": {"notes": ["Every transition is moved up by 1.18 eV, which makes the least direct gap 3.48 eV, as in HSE06. That is also its band gap, to within 0.02 eV. The calculated cell, of 80 atoms, is nearly 8 copies of a smaller one, whose bands it folds together, so the least direct gap here may be an indirect gap of that smaller cell.", "The transition across r²SCAN+U's least direct gap is weak: its Kane energy 2|p|²/m is 0.03 eV, as a mean over polarisations. Several states lie at each end, and the Kane energy is summed over those at one end. The first transition at that point whose mean Kane energy is 1 eV or more lies 2.04 eV higher.", "Some polarisation reaches 1 per μm at 3.49 eV, and at 3.69 eV all of them do, a spread of 0.20 eV. The first polarisation lies along b and the last along c, 90° apart.", "Up to 10 eV, the mean ε₂, smoothed by 0.1 eV, has peaks of 1.4 at 4.2 eV and 5.9 at 7.0 eV."]}, "run_times": {"this_property": ["HSE06 single point with band energies (80 atoms, 6 k-points, bands at 2 k-points, spin-polarised): 2.8 min on 32 vCPUs (Intel Xeon).", "r²SCAN+U single point with independent-particle optics (80 atoms, 40 k-points, 20-point k-mesh for the optics, 797 bands, k·p interpolation between the k-points, spin-polarised): 9.7 min on 16 vCPUs (AMD EPYC).", "r²SCAN+U single point with independent-particle optics (80 atoms, 40 k-points, 1 k-point for the optics, 352 empty bands, spin-polarised): 23 min on 16 vCPUs (Intel Xeon).", "Together these used 10 vCPU-hours."]}}